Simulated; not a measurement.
{"formula": "C13H13F3O3S", "space_group": "Cc", "property": "band gap", "method": {"name": "HSE06, without phonons or spin–orbit coupling, but for the values that name the coupling", "program": "dft", "known_error": "In our tests on crystals of molecules or rare-gas atoms, HSE06's gap was 2 to 4.6 eV narrower than our G₀W₀'s and 3.8 narrower than one measured band gap, though 0.3 above one edge of absorption."}, "notes": ["Coordinates of k are in the reciprocal axes of the conventional cell."], "structure": {"cell": {"a": 12.38, "b": 11.787, "c": 9.322, "beta": 102.89}, "sites": [["C", "4a", 0, 0.0094, 0], ["C", "4a", 0.0271, 0.3974, 0.4625], ["C", "4a", 0.1023, 0.2679, 0.8343], ["C", "4a", 0.1361, 0.4035, 0.5182], ["C", "4a", 0.142, 0.3121, 0.9717], ["C", "4a", 0.1746, 0.1865, 0.7952], ["C", "4a", 0.2108, 0.4098, 0.4183], ["C", "4a", 0.2679, 0.1704, 0.9046], ["C", "4a", 0.3165, 0.0334, 0.3958], ["C", "4a", 0.3592, 0.089, 0.9066], ["C", "4a", 0.3951, 0.4468, 0.4013], ["C", "4a", 0.4444, 0.2276, 0.743], ["C", "4a", 0.4491, 0.1117, 0.8151], ["H", "4a", 0.0197, 0.2598, 0.2029], ["H", "4a", 0.0349, 0.071, 0.0852], ["H", "4a", 0.0244, 0.2931, 0.7635], ["H", "4a", 0.0616, -0.0069, 0.935], ["H", "4a", 0.1059, 0.3747, 0.0309], ["H", "4a", 0.1588, 0.1417, 0.6914], ["H", "4a", 0.1682, 0.4157, 0.635], ["H", "4a", 0.3602, 0.5063, 0.3132], ["H", "4a", 0.3729, 0.2341, 0.6508], ["H", "4a", 0.408, 0.3658, 0.3506], ["H", "4a", 0.4382, 0.295, 0.8212], ["H", "4a", 0.4578, 0.0441, 0.7385], ["H", "4a", 0.4838, 0.4304, 0.0529], ["O", "4a", 0.1843, 0.4014, 0.2845], ["O", "4a", 0.3155, 0.43, 0.4919], ["O", "4a", 0.446, 0.0956, 0.0422], ["S", "4a", 0.2676, 0.256, 0.0539], ["F", "4a", 0.2401, 0.0504, 0.2717], ["F", "4a", 0.2704, 0.0586, 0.5097], ["F", "4a", 0.3986, 0.1086, 0.399]], "relaxed_in": "r²SCAN+rVV10", "starting_structure": "a measured one from the Crystallography Open Database"}, "values": {"band_gap_eV": 4.89, "gap_type": "indirect", "valence_top_at": "zone-boundary point k = (0, 0, 0.5)", "conduction_bottom_at": "zone-boundary point k = (1, 0, 0)", "least_direct_gap_eV": 4.93, "least_direct_gap_at": "zone-boundary point k = (1, 0, 0)", "band_gap_with_spin_orbit_eV": 4.89}, "ground_state": {"method": "r²SCAN+rVV10", "program": "dft", "energy_above_hull_meV_per_atom": 268, "band_gap_eV": 4.05, "magnetic_order": "none"}, "notes_on_the_results": {"notes": ["Spin–orbit coupling doesn't change the gap in r²SCAN on this structure, and so is taken not to change HSE06's."]}, "run_times": {"this_property": ["HSE06 single point with band energies (66 atoms, 8 k-points, bands at 3 k-points): 56 s on 16 vCPUs (Intel Xeon).", "r²SCAN single point, 2 runs (66 atoms): 22 s (18 k-points) and 27 s (60 k-points) on 16 vCPUs (Intel Xeon).", "r²SCAN single point with band energies, 2 runs (66 atoms, 18 k-points): 52 s (bands at 58 k-points) and 53 s (bands at 36 k-points) on 16 vCPUs (Intel Xeon).", "r²SCAN+SOC single point with band energies (66 atoms, 18 k-points, with a search for the band edges over many further k-points): 3.8 min on 16 vCPUs (Intel Xeon).", "Together these used 1.9 vCPU-hours.", "Of these, the runs added for a study of the band edges with spin–orbit coupling (methods run: r²SCAN, r²SCAN+SOC) used 1.7 vCPU-hours.", "A calculation may also rest on runs that weren't added for it."]}}